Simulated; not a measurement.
{"formula": "Ba9In4N", "space_group": "I4/m", "property": "surface energy and work function", "of": {"face": "(0 0 1)", "termination": "Ba9In4N, with Ba9In4N at 2.98 Å beneath it as cut"}, "method": {"name": "r²SCAN on a slab", "program": "dft", "known_error": "In our r²SCAN tests on four faces of Fe and Ni, work functions were 0.25 to 1.0 eV too low, and Fe's mean surface energy matched measurement; other magnets' are untested."}, "notes": ["The slab was started in the crystal's magnetic order, and no other was tried at the face.", "The surface stress is rough: in our test on one face of a metal, it went from 0.8 to 1.9 N/m with the mesh and the thickness.", "The slab is bare and stoichiometric. A learned potential (PET-OMat) chose its cut and starting positions, from which r²SCAN relaxed it, with its middle held. A reconstruction may have been missed, and no other thickness was tried."], "caution": "Some of these results are doubtful; see the notes after them.", "structure": {"cell": {"a": 14.096, "c": 5.958}, "sites": [["Ba", "2a", 0, 0, 0], ["Ba", "8h", 0.1126, 0.3614, 0], ["Ba", "8h", 0.3331, 0.5898, 0], ["In", "8h", 0.1123, 0.7583, 0], ["N", "2b", 0, 0, 0.5]], "relaxed_in": "r²SCAN", "starting_structure": "a calculated one, made by putting other elements into a structure from the Materials Project or the Crystallography Open Database and relaxing it with the learned potential PET-OMat", "slab": {"atoms": 56, "thickness_A": 11.9, "surface_cell": {"a": 14.1, "b": 14.1, "gamma": 90.0}}}, "values": {"surface_energy_J_per_m2": 0.43, "work_function_eV": 2.59, "tensile_surface_stress_averaged_over_directions_N_per_m": 0.3, "outer_atoms_move_out_from_slab_middle_A": {"Ba": {"least": -0.09, "greatest": 0.09}, "In": -0.2, "N": -0.26}}, "ground_state": {"method": "r²SCAN", "program": "dft", "energy_above_hull_meV_per_atom": 18, "magnetic_order": "antiferromagnetic"}, "notes_on_the_results": {"notes": ["Those differ slightly, which adds to the error of any difference between the runs, and can by itself fail a check.", "The cut breaks 12.1 Ba–Ba (4.00 to 4.64 Å), 8.1 Ba–In (3.64 to 3.75 Å) and 1.0 Ba–N (2.98 Å) bonds per nm², besides 4.0 Ba–In (4.26 Å) contacts, for the two new faces together.", "The remaining notes are on the crystal's structure and ground state.", "DFT often gives a metal weak moments that the real one lacks, so this one's may not be real."]}, "run_times": {"this_property": ["The learned potential PET-OMat, first guess at the structure, which DFT may not use (14 atoms): 11 s on 4 vCPUs (AMD EPYC).", "The learned potential PET-OMat, screening and relaxations of candidate slabs, 4 runs: from 55 s (at most 96 atoms, 1 face) to 7.1 min (at most 96 atoms, 15 faces) on 16 vCPUs (AMD EPYC), summing to 11 min.", "r²SCAN relaxation in a fixed cell, 5 runs (spin-polarised, cell with vacuum): from 4.6 min (28 atoms, 21 k-points, 7 steps) to 32 min (56 atoms, 12 k-points, 7 steps) on 16 vCPUs, summing to 64 min.", "r²SCAN single point, 11 runs (spin-polarised): from 3.0 min (28 atoms, 200 k-points) to 43 min (56 atoms, 20 k-points, cell with vacuum) on 16 vCPUs, summing to 2.4 h.", "r²SCAN relaxation in a fixed cell (56 atoms, 14 k-points, spin-polarised, cell with vacuum, 7 steps): 4.2 h on 32 vCPUs (Intel Xeon).", "r²SCAN relaxation in a fixed cell, with its SCF unconverged, 2 runs (56 atoms, 14 k-points, spin-polarised, cell with vacuum): 77 min and 2.9 h (4 steps) on 32 vCPUs.", "r²SCAN relaxation in a fixed cell, out of memory (56 atoms, 14 k-points, spin-polarised, cell with vacuum): 3 s on 32 vCPUs (AMD EPYC).", "Together these used 326 vCPU-hours.", "These runs were for 6 cuts of its faces together."]}}